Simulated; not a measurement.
{"material": "amorphous SiO₂/largely crystalline HfO₂ with an oxide layer of 75% Al and 25% B", "family": "dipole layers between amorphous silica and largely crystalline hafnia", "design": {"dopant": "Al", "codopant": "B", "share": 25}, "added_cations_1e14_per_cm2": {"Al": 5.44, "B": 1.81}, "method": "Learned potentials made this structure. NEP89 quenched the two films, and PET-MAD relaxed them, and then, with every mass set to 25 u, melted the middle of the stack at 5000 K, held it at 3200 K for 4.5 ps, cooled it to 1400 K in 9 ps and then to 100 K, and relaxed it. r²SCAN at 500 eV (PAW, Γ point, dipole correction) then relaxed it for up to 12 steps, towards 0.12 eV/Å. Atoms tagged 0 stayed where the potentials put them, and those tagged 2 moved as one body. The undoped stacks' and crystalline oxides' values were calculated beforehand in the DFT code, with the same PAW files. A threshold shift is the vacuum step of a blank, which is the same stack with a layer of HfO₂, less this stack's.", "check_against_measurements": "This method missed its check: for six elements, differences between mean shifts were 0.32 V off, where 0.25 was allowed and predicting no change gives 0.44. That supports a large change's direction, and not its size. The other quantities are unchecked. Measured with Al alone, in other stacks: +40 mV for each 10¹⁴/cm² (Suarez-Segovia et al., IEEE Electron Device Letters), and +0.12 V for 0.56 nm of its oxide (Zheng et al., IEEE Transactions on Electron Devices, 2022). No measured shift was compared for B.", "limits": "There is no silicon channel, gate metal or fixed charge, and the layer was put at the interface by hand. The potentials have no explicit long-range electrostatics. PET-MAD's energies favour large dipoles more than r²SCAN's do, so it probably exaggerates differences between layers. The slab's free faces can set its gap. The melt's height is fixed by an assumed volume for each oxide, which the added thickness mostly repeats.", "note": "This is one small glass. Its step scatters from glass to glass by 0.6 to 1.2 V, depending on the layer, so only the mean of many is a prediction. A state's shares are as the DFT code divides it among the atoms, and another division would give other shares.", "zero_of_the_shifts": "The blank only adds HfO₂ to HfO₂, which should shift nothing, yet its vacuum step lies 0.26 ± 0.05 V from that of the stack with no layer, for an unknown cause. So the zero of these shifts is unsure by about that much, and those from the blank were mostly more negative than the measured ones.", "threshold_shift_of_all_cells_V": {"mean": 0.13, "standard_error": 0.077, "cells": 128, "mean_from_the_stack_with_no_layer": 0.394}, "r2SCAN": {"vacuum_step_hafnia_less_silica_eV": -1.152, "slab_gap_eV": 4.483, "highest_filled_state_shares": {"O": 0.95, "Si": 0.0, "Hf": 0.04, "Al": 0.01, "B": 0.0}, "lowest_empty_state_shares": {"O": 0.42, "Si": 0.0, "Hf": 0.56, "Al": 0.01, "B": 0.0}, "threshold_shift_V": -0.271, "largest_force_left_eV_per_angstrom": 0.1, "dopants": {"Al": {"effective_coordination_number": 3.81, "oxygen_bond_angstrom": 1.773, "share_of_its_oxygens_on_Si": 0.35, "share_of_its_oxygens_on_Hf": 0.45}, "B": {"effective_coordination_number": 2.48, "oxygen_bond_angstrom": 1.316, "share_of_its_oxygens_on_Si": 0.0, "share_of_its_oxygens_on_Hf": 0.4}}, "Si_O_Si_bridges": 45, "oxygens_on_one_Si": 6, "O_O_bonds": 0}, "structure_from_the_learned_potentials": {"cell_angstrom": [10.5, 10.5, 29.0], "elements": "O O Si O O O O O O Si Si O Si Si Si O O O Si O O O Si O O O Si Si O O Si O O O Si O Si O O Si O O O O O Si O Si O Si Si O O Si Si Si O O O O O Si O O O O Si Si O O O O Hf Hf O Hf O O Hf O Hf O O Hf Hf O Hf O Hf O O O O O O Hf O O O O O Hf O Hf O O Hf Hf O O Hf O O O O O O O O O Hf O O O O Hf O O Hf Hf Hf O O Hf O Hf Hf O O O O O Hf O Al Al O B O B O O O O O O O O Al O Al Al O Al", "tags": "10000100011111010100010000011110100100011101110110011100100100010010101011121212111122212122221111112211112121212221212212112212111122222222112211111111111111111111", "positions_angstrom": [[5.366, 4.476, 10.456], [2.27, 1.735, 8.666], [4.449, 5.534, 6.468], [8.019, 7.15, 5.475], [8.524, 3.012, 6.7], [0.517, 4.666, 10.641], [5.318, 6.712, 5.727], [0.569, 9.319, 8.915], [6.514, 10.289, 7.966], [2.864, 0.75, 9.894], [1.957, 7.95, 11.982], [5.669, 8.578, 9.85], [10.488, 3.919, 13.125], [0.816, 0.235, 12.353], [6.81, 8.898, 8.783], [9.547, 5.218, 13.264], [5.598, 1.404, 6.102], [8.321, 9.05, 9.414], [6.651, 0.181, 6.367], [6.735, 7.722, 7.673], [9.37, 0.597, 8.119], [4.525, 1.233, 13.313], [8.494, 4.187, 7.812], [1.124, 5.967, 8.591], [9.398, 8.479, 7.166], [2.342, 7.92, 7.444], [1.857, 1.486, 7.078], [9.543, 4.139, 10.42], [4.264, 1.051, 10.683], [2.312, 6.758, 13.054], [8.231, 5.762, 12.453], [7.057, 4.287, 8.513], [4.208, 4.781, 12.839], [2.818, 5.676, 6.374], [5.484, 4.293, 8.857], [10.08, 1.086, 16.117], [4.62, 2.615, 6.6], [8.17, 0.663, 5.931], [8.886, 5.684, 7.396], [4.974, 8.352, 11.285], [1.118, 9.152, 12.625], [5.468, 9.594, 12.192], [1.88, 10.378, 6.846], [3.349, 8.435, 11.321], [9.518, 3.115, 11.795], [1.396, 5.903, 10.15], [4.791, 5.529, 8.063], [2.721, 5.278, 12.469], [6.789, 1.315, 11.721], [1.972, 9.331, 8.079], [1.638, 6.504, 7.124], [8.561, 5.385, 10.839], [0.002, 3.03, 14.416], [5.459, 5.242, 11.889], [9.27, 1.555, 6.796], [6.573, 7.714, 6.053], [0.993, 7.306, 10.835], [0.367, 1.914, 6.519], [4.869, 4.063, 5.868], [7.821, 2.231, 14.052], [4.868, 2.918, 8.202], [9.285, 6.987, 6.514], [3.149, 9.836, 9.071], [5.386, 6.864, 11.762], [9.59, 3.572, 8.84], [6.321, 9.27, 5.581], [5.294, 0.733, 11.97], [9.541, 9.507, 8.422], [1.667, 0.688, 11.026], [3.066, 2.214, 6.28], [2.812, 5.492, 10.825], [0.346, 6.641, 6.122], [4.971, 4.202, 19.434], [8.33, 4.139, 19.429], [1.435, 0.278, 17.924], [3.156, 0.626, 21.988], [8.305, 0.156, 17.75], [8.405, 9.718, 21.509], [4.818, 9.303, 19.27], [6.654, 7.313, 23.522], [10.158, 1.636, 18.205], [10.349, 8.326, 19.456], [5.441, 5.274, 17.719], [6.59, 1.536, 18.149], [10.155, 5.874, 21.999], [3.151, 4.5, 23.472], [8.409, 3.209, 23.095], [6.656, 8.322, 19.412], [4.907, 8.461, 23.093], [6.716, 0.318, 19.805], [1.407, 6.99, 21.706], [4.904, 1.744, 21.702], [4.906, 6.992, 21.704], [3.153, 9.75, 23.456], [4.822, 0.281, 17.9], [8.392, 9.406, 19.346], [1.316, 2.83, 17.777], [10.072, 0.37, 19.824], [6.909, 7.107, 15.813], [10.101, 5.6, 19.922], [10.154, 7.312, 23.522], [3.156, 5.873, 21.999], [3.163, 0.35, 19.855], [1.432, 4.215, 19.33], [6.561, 2.98, 19.628], [10.194, 3.141, 19.655], [6.655, 5.876, 21.996], [3.079, 1.595, 18.029], [10.159, 2.059, 23.515], [8.38, 2.66, 17.988], [8.406, 8.464, 23.094], [8.459, 5.473, 17.902], [8.41, 4.468, 21.516], [1.41, 1.744, 21.697], [1.401, 9.715, 21.508], [1.304, 5.807, 17.929], [6.658, 9.756, 23.465], [2.968, 8.294, 19.195], [4.911, 9.716, 21.51], [10.16, 4.502, 23.473], [1.48, 9.551, 19.471], [3.156, 2.056, 23.522], [6.665, 5.551, 19.891], [8.565, 8.021, 17.792], [4.901, 4.466, 21.516], [4.905, 3.209, 23.097], [3.491, 5.116, 16.252], [6.656, 4.502, 23.467], [3.348, 6.49, 17.681], [6.784, 6.912, 17.784], [10.034, 6.698, 18.3], [3.303, 5.575, 19.611], [8.404, 6.993, 21.704], [10.157, 0.624, 21.989], [6.655, 2.062, 23.518], [1.406, 8.459, 23.093], [6.655, 0.627, 21.99], [3.158, 7.31, 23.525], [10.155, 9.754, 23.464], [8.407, 1.744, 21.702], [3.384, 9.577, 14.86], [3.153, 3.044, 19.511], [1.408, 3.208, 23.095], [1.406, 4.464, 21.514], [4.95, 4.16, 16.361], [0.908, 1.787, 15.198], [4.901, 7.834, 17.724], [6.924, 2.45, 15.056], [6.849, 4.912, 12.643], [2.857, 8.727, 15.625], [8.022, 7.244, 13.021], [4.848, 2.821, 17.612], [6.107, 3.519, 15.238], [2.322, 7.887, 16.386], [6.966, 1.422, 16.032], [1.575, 4.22, 12.884], [9.757, 0.59, 12.374], [1.562, 0.92, 13.683], [8.331, 1.634, 12.507], [8.262, 9.535, 14.878], [7.694, 7.975, 14.568], [3.256, 0.791, 14.366], [2.646, 1.648, 15.799], [8.447, 0.36, 15.926]]}, "structure_after_r2SCAN": {"cell_angstrom": [10.5, 10.5, 29.0], "elements": "O O Si O O O O O O Si Si O Si Si Si O O O Si O O O Si O O O Si Si O O Si O O O Si O Si O O Si O O O O O Si O Si O Si Si O O Si Si Si O O O O O Si O O O O Si Si O O O O Hf Hf O Hf O O Hf O Hf O O Hf Hf O Hf O Hf O O O O O O Hf O O O O O Hf O Hf O O Hf Hf O O Hf O O O O O O O O O Hf O O O O Hf O O Hf Hf Hf O O Hf O Hf Hf O O O O O Hf O Al Al O B O B O O O O O O O O Al O Al Al O Al", "tags": "10000100011111010100010000011110100100011101110110011100100100010010101011121212111122212122221111112211112121212221212212112212111122222222112211111111111111111111", "positions_angstrom": [[5.376, 4.466, 10.45], [2.27, 1.735, 8.666], [4.449, 5.534, 6.468], [8.019, 7.15, 5.475], [8.524, 3.012, 6.7], [0.642, 4.559, 10.585], [5.318, 6.712, 5.727], [0.569, 9.319, 8.915], [6.514, 10.289, 7.966], [2.921, 0.759, 9.857], [1.999, 7.927, 11.962], [5.644, 8.533, 9.796], [10.564, 3.916, 13.132], [0.877, 0.22, 12.287], [6.81, 8.898, 8.783], [9.601, 5.21, 13.192], [5.598, 1.404, 6.102], [8.317, 9.054, 9.411], [6.651, 0.181, 6.367], [6.735, 7.722, 7.673], [9.37, 0.597, 8.119], [4.588, 1.21, 13.155], [8.494, 4.187, 7.812], [1.124, 5.967, 8.591], [9.398, 8.479, 7.166], [2.342, 7.92, 7.444], [1.857, 1.486, 7.078], [9.652, 4.075, 10.398], [4.364, 1.053, 10.556], [2.39, 6.756, 13.047], [8.326, 5.725, 12.296], [7.057, 4.287, 8.513], [4.286, 4.776, 12.838], [2.818, 5.676, 6.374], [5.484, 4.293, 8.857], [10.141, 0.875, 15.729], [4.62, 2.615, 6.6], [8.17, 0.663, 5.931], [8.886, 5.684, 7.396], [5.004, 8.335, 11.254], [1.167, 9.139, 12.585], [5.571, 9.592, 12.094], [1.88, 10.378, 6.846], [3.386, 8.435, 11.307], [9.593, 3.081, 11.785], [1.458, 5.856, 10.14], [4.791, 5.529, 8.063], [2.797, 5.272, 12.471], [6.869, 1.339, 11.597], [1.972, 9.331, 8.079], [1.638, 6.504, 7.124], [8.674, 5.326, 10.726], [0.1, 3.101, 14.46], [5.52, 5.241, 11.874], [9.27, 1.555, 6.796], [6.573, 7.714, 6.053], [1.028, 7.242, 10.844], [0.367, 1.914, 6.519], [4.869, 4.063, 5.868], [8.043, 1.912, 13.999], [4.868, 2.918, 8.202], [9.285, 6.987, 6.514], [3.149, 9.836, 9.071], [5.426, 6.863, 11.763], [9.59, 3.572, 8.84], [6.321, 9.27, 5.581], [5.384, 0.727, 11.835], [9.541, 9.507, 8.422], [1.765, 0.676, 10.996], [3.066, 2.214, 6.28], [2.884, 5.494, 10.821], [0.346, 6.641, 6.122], [5.005, 3.853, 18.956], [8.333, 3.785, 18.951], [1.463, -0.039, 17.512], [3.173, 0.162, 21.508], [8.363, -0.14, 17.288], [8.422, 9.254, 21.029], [4.837, 8.892, 18.808], [6.671, 6.849, 23.043], [10.116, 1.235, 17.789], [10.368, 7.906, 18.947], [5.435, 4.962, 17.228], [6.605, 1.168, 17.767], [10.172, 5.41, 21.519], [3.168, 4.036, 22.993], [8.426, 2.745, 22.616], [6.69, 7.917, 18.882], [4.924, 7.997, 22.614], [6.738, -0.125, 19.347], [1.424, 6.526, 21.227], [4.921, 1.281, 21.223], [4.923, 6.528, 21.225], [3.17, 9.286, 22.976], [4.842, -0.079, 17.484], [8.426, 9.017, 18.832], [1.197, 2.527, 17.133], [10.086, -0.083, 19.37], [6.874, 6.951, 15.282], [10.1, 5.189, 19.401], [10.171, 6.848, 23.042], [3.173, 5.409, 21.52], [3.196, -0.108, 19.409], [1.41, 3.838, 18.806], [6.578, 2.587, 19.228], [10.231, 2.725, 19.199], [6.672, 5.412, 21.516], [3.158, 1.184, 17.642], [10.176, 1.596, 23.036], [8.37, 2.335, 17.533], [8.423, 8.0, 22.614], [8.415, 5.138, 17.418], [8.428, 4.004, 21.036], [1.427, 1.28, 21.217], [1.418, 9.252, 21.029], [1.314, 5.464, 17.444], [6.675, 9.292, 22.986], [2.974, 7.88, 18.717], [4.928, 9.253, 21.03], [10.177, 4.038, 22.994], [1.489, 9.136, 18.998], [3.173, 1.592, 23.043], [6.664, 5.124, 19.426], [8.599, 7.682, 17.249], [4.918, 4.002, 21.037], [4.922, 2.745, 22.618], [3.437, 4.723, 15.804], [6.673, 4.039, 22.988], [3.349, 6.135, 17.208], [6.79, 6.603, 17.216], [10.028, 6.313, 17.77], [3.313, 5.168, 19.124], [8.421, 6.529, 21.225], [10.174, 0.161, 21.51], [6.672, 1.599, 23.039], [1.423, 7.996, 22.614], [6.672, 0.163, 21.511], [3.175, 6.846, 23.045], [10.172, 9.29, 22.984], [8.424, 1.28, 21.223], [3.397, 9.425, 14.526], [3.08, 2.648, 19.024], [1.425, 2.745, 22.615], [1.423, 4.001, 21.034], [4.904, 3.796, 15.932], [1.049, 1.884, 15.278], [4.896, 7.497, 17.228], [6.923, 2.175, 14.79], [6.945, 4.892, 12.547], [2.889, 8.508, 15.228], [8.134, 7.255, 12.651], [4.899, 2.5, 17.235], [6.126, 3.248, 14.827], [2.377, 7.608, 15.936], [6.823, 1.11, 15.69], [1.641, 4.222, 12.853], [9.819, 0.511, 12.158], [1.588, 0.966, 13.573], [8.444, 1.556, 12.336], [8.257, 9.477, 14.421], [7.68, 7.944, 14.159], [3.284, 0.67, 14.113], [2.86, 1.503, 15.581], [8.48, 0.328, 15.407]]}, "run_times": ["melt and quench of 2 cells with the learned potential PET-MAD, 64 runs (164 atoms): 2,180 to 7,327 s each on 4 vCPUs (AMD EPYC, Intel Xeon).", "r²SCAN relaxation, 128 runs (164 atoms): 112 to 1,046 s each on 16 vCPUs (AMD EPYC, Intel Xeon).", "HSE06 single point, 4 runs (164 atoms): 366 to 703 s each on 16 vCPUs (AMD EPYC)."]}